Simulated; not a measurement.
{"formula": "Cs2Pt(CN)4Cl2", "space_group": "C2/c", "property": "refractive index and optical absorption", "method": {"name": "r²SCAN by independent particles, moved to HSE06's gap, without excitons, local fields, phonons or spin–orbit coupling", "program": "dft", "known_error": "In our tests on 54 crystals with direct gaps over 1.2 eV, it missed the refractive index measured below the gap by 3% on average, while Abbe numbers were about a quarter too high, and absorption near the edge was often only half the measured."}, "notes": ["If p, d or f levels of Pt form a band edge, spin–orbit coupling mixes them, which can brighten a weak or forbidden transition, though not one that parity forbids, and can shrink the spread between polarisations.", "If this gap lies between the filled and the empty d levels of Pt, excitations within that shell can absorb light far below it.", "The onsets share the error of HSE06's gap. We have no test on such crystals, and in our tests on nine compounds of Pd, Pt or Ir without moments, none an oxide, fluoride or chloride, HSE06 missed the measured gap by 0.3 eV on average, either way.", "The remaining notes are on the crystal's structure and ground state.", "In our tests on compounds of Rh, Ir, Pd, Pt or Au with oxygen or a halogen, the gap in r²SCAN was typically 30 to 50% narrower than HSE06's, which may itself be too wide."], "values": {"refractive_index_at_long_wavelengths": 1.71, "electronic_permittivity": 2.94, "refractive_index_at_589_nm": 1.75, "refractive_index_at_589_nm_by_polarisation": {"at 22° from a": 1.71, "at 64° from c": 1.75, "along b": 1.77}, "birefringence_at_long_wavelengths": 0.048, "birefringence_at_589_nm": 0.062, "abbe_number": 31, "onset_of_direct_absorption_at_1_per_μm_eV": 4.38, "onset_above_band_gap_eV": 0.21, "onset_of_direct_absorption_at_10_per_μm_eV": 5.19, "direct_absorption_at_589_nm_per_μm": 0, "efficiency_of_an_ideal_solar_cell_0.5_μm_thick_by_direct_absorption_percent": 0.0}, "structure": {"cell": {"a": 18.145, "b": 7.351, "c": 12.287, "beta": 132.38}, "sites": [["Cs", "8f", 0.176, 0.4966, 0.04], ["Pt", "4a", 0, 0, 0], ["C", "8f", 0.0627, 0.1794, 0.6645], ["C", "8f", 0.1208, 0.0233, 0.5251], ["N", "8f", 0.1011, 0.2851, 0.7586], ["N", "8f", 0.1918, 0.0437, 0.5437], ["Cl", "8f", 0.0758, 0.244, 0.1688]], "relaxed_in": "r²SCAN", "starting_structure": "a calculated one from the Open Quantum Materials Database"}, "ground_state": {"method": "r²SCAN", "program": "dft", "energy_above_hull_meV_per_atom": 345, "magnetic_order": "none"}, "notes_on_the_results": {"notes": ["Every transition is moved up by 1.13 eV, which makes the least direct gap 4.20 eV, as in HSE06. The band gap in HSE06 is 4.17 eV, and without phonons nothing is absorbed between the two.", "The transition across r²SCAN's least direct gap, at Γ, is forbidden or nearly so: its Kane energy 2|p|²/m is under 0.01 eV. The first transition at that point whose mean Kane energy is 1 eV or more lies 1.07 eV higher.", "Some polarisation reaches 1 per μm at 4.35 eV, and each has done so by 4.46 eV. But they don't all reach it at once until 4.75 eV.", "Up to 11 eV, the mean ε₂, smoothed by 0.1 eV, has 5 peaks, of which the lowest in energy and the most prominent are 3.0 at 5.5 eV, 2.8 at 6.9 eV, 3.9 at 8.1 eV and 4.6 at 9.4 eV."]}, "run_times": {"this_property": ["HSE06 single point with band energies (26 atoms, 12 k-points, bands at 4 k-points): 26 s on 16 vCPUs (AMD EPYC).", "r²SCAN single point with independent-particle optics (26 atoms, 36 k-points, 208 bands, k·p interpolation between the k-points): 37 s on 16 vCPUs (AMD EPYC).", "r²SCAN single point with independent-particle optics (26 atoms, 36 k-points, 1 k-point for the optics, 61 empty bands): 18 s on 16 vCPUs (AMD EPYC).", "Together these used 22 vCPU-minutes."]}}